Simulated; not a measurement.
{"formula": "Ag2SnTeSe2", "space_group": "Cmc2_1", "property": "point defect", "of": {"defect": "Se vacancy"}, "method": {"name": "r²SCAN+rVV10 supercell at one k-point, searched from several starting structures in PBEsol, corrected for its size, and set against HSE06's band edges", "program": "VASP 6.6.1, with our DFT code for the band edges and the permittivity, and pydefect 0.10.1 for the correction", "known_error": "Seven anion vacancies' levels were 0.6 eV from measured ones on average; formation energies were 0.5 eV off for Schottky and Frenkel pairs, nearly all in halides, and a like calculation of neutral oxygen vacancies was 0.8 eV off."}, "notes": ["The remaining notes are on the crystal's structure and ground state.", "The ground state's two gaps alone don't show whether spin–orbit coupling has inverted the bands.", "r²SCAN+rVV10 puts Cu's and Ag's filled d levels too high, so such a compound's gap is typically 0.6 to 1.1 eV too narrow, and can close."], "caution": "Some of these results are doubtful; see the notes after them.", "values": {"host_band_gap_eV": 0.75, "stable_charges": [0], "further_charges_may_be_stable": true, "transition_levels": [], "formation_energy_with_fermi_level_at_valence_band_top_eV": {"0": 0.89}, "formation_energy_with_fermi_level_in_mid_gap_eV": 0.89, "growth_for_these_energies": {"favours_the_defect": "most", "chemical_potentials_from_elements_at_0_K_eV": {"Se": -0.35}, "in_equilibrium_with": ["the phases into which the crystal would decompose, in its place", "solid Ag₂Te from the Materials Project", "solid SnSe₂ from the Materials Project", "solid AgSnSe₂ from the Materials Project", "solid AgSnTe₂ (structure by analogy)"]}, "opposite_growth": {"chemical_potentials_from_elements_at_0_K_eV": {"Se": -0.14}, "in_equilibrium_with": ["the phases into which the crystal would decompose, in its place", "elemental Te", "solid Ag₂Te from the Materials Project", "solid SnSe₂ from the Materials Project", "solid Ag₈SnSe₆ from the Materials Project"], "adds_to_formation_energy_eV": 0.21}}, "structure": {"cell": {"a": 12.781, "b": 7.557, "c": 7.246}, "sites": [["Ag", "8b", 0.1724, 0.1549, 0], ["Sn", "4a", 0, 0.3161, 0.4534], ["Te", "4a", 0, 0.3271, 0.8446], ["Se", "8b", 0.1682, 0.1672, 0.3611]], "relaxed_in": "r²SCAN+rVV10", "starting_structure": "a calculated one from the Alexandria database"}, "ground_state": {"method": "r²SCAN+rVV10", "program": "our DFT code", "energy_above_hull_meV_per_atom": 61, "magnetic_order": "none"}, "notes_on_the_results": {"notes": ["Charges from +2 to 0 were calculated, in a supercell of 48 atoms whose images lie 10.5 Å apart. There, at one mean-value k-point, away from Γ, VASP relaxed six defect structures with PBEsol, and then, with r²SCAN+rVV10, the best at each charge that the defect held. A relaxation stops, often at its first step in the second functional, once it is predicted to gain under 4 meV more in the first or 8 meV in the second, and that gain is counted. One that runs out of steps may have up to 50 meV left. The size correction (after Kumagai and Oba) uses a static permittivity of 10.7 to 12.9 by axis, from our DFT code's perturbation theory with r²SCAN. That functional gives this crystal a direct gap of only 0.27 eV, so the permittivity is a rough one, from a coarse k-mesh that avoids the points of high symmetry.", "Aligned by the mean electrostatic potential, HSE06's valence-band top lies 0.31 eV below r²SCAN+rVV10's, and its conduction-band bottom 0.21 eV above r²SCAN+rVV10's, whose gap is 0.22 eV with the supercell's settings. These values leave out spin–orbit coupling, which narrows the ground state's gap by 0.09 eV. Unless it is said below, a deep level stays put while those edges move, so its depth changes by that edge's shift.", "The defect is neutral at every Fermi level, with no level in the gap.", "At a charge of 0, its nearest Sn (at first 2.52 Å away) moves about 0.6 Å inwards, and its 3 nearest Ag (at first 2.63 Å away) move about 0.75 Å outwards.", "These energies put the crystal 61 meV per atom above its competing phases of other formulas, so it is taken as level with them, which narrows the chemical potentials' range or fixes them.", "No run was made at a negative charge, since the search stops where PBEsol shows no level of the defect's own for more electrons, so such a state isn't ruled out.", "No growth is in equilibrium with so unstable a crystal. Its own atoms' chemical potentials are on average 0.06 eV higher than those that are used, and one element's may be many times that, which would shift the formation energies, but not the levels."]}, "run_times": {"this_property": ["Our DFT code, r²SCAN single point, 2 runs (12 atoms): 8 s (36 k-points) and 26 s (5×5×5 k-mesh) on 4 vCPUs.", "Our DFT code, r²SCAN single point with band energies, 3 runs (12 atoms, 72 k-points): from 17 s (bands at 4 k-points) to 1.8 min (bands at 76 k-points) on 4 vCPUs (Intel Xeon), summing to 2.4 min.", "Our DFT code, HSE06 single point with band energies, 2 runs (12 atoms, 60 k-points): 3.6 min (bands at 2 k-points) and 4.6 min (bands at 5 k-points) on 16 vCPUs (AMD EPYC).", "Our DFT code, HSE06 single point (12 atoms, 60 k-points): 3.1 min on 16 vCPUs (AMD EPYC).", "Our DFT code, r²SCAN single point with band energies (12 atoms, 64 k-points, bands at 4 k-points): 22 s on 4 vCPUs (AMD EPYC).", "Our DFT code, r²SCAN DFPT permittivity and Born charges with their ground state (12 atoms, 3×3×3 k-mesh): 4.0 min on 16 vCPUs (AMD EPYC).", "Our DFT code, r²SCAN DFPT Γ-point phonons with their ground state (12 atoms, 3×3×3 k-mesh): 17 min on 16 vCPUs (AMD EPYC).", "pydefect, finite-size charge corrections, 3 runs: 2 to 3 s each on 4 vCPUs (AMD EPYC), summing to 8 s.", "Its runs, timed or not, include those on the perfect crystal, and any on an element, but not those behind its hull of competing phases."]}}